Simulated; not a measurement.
{"formula": "CdGeAs2", "space_group": "I-42d", "property": "point defect", "of": {"defect": "As on Ge's site"}, "method": {"name": "HSE06 supercell at one k-point, with the atoms held where r²SCAN+rVV10 left them after a search in PBEsol, and corrected for its size", "program": "VASP 6.6.1, with our DFT code for the band gap and the permittivities, and pydefect 0.10.1 for the correction", "known_error": "This sort of defect wasn't checked systematically, but donors' levels deeper than 0.1 eV were 0.3 eV from measured ones on average, and anion vacancies' 0.5 eV."}, "notes": ["A shallow level's depth isn't the hybrid's own, since the model takes its mass and permittivity from the study in r²SCAN."], "caution": "Some of these results are doubtful; see the notes after them.", "structure": {"cell": {"a": 5.957, "c": 11.236}, "sites": [["Cd", "4a", 0, 0, 0], ["Ge", "4b", 0, 0, 0.5], ["As", "8d", 0.2784, 0.25, 0.125]], "relaxed_in": "r²SCAN+rVV10", "starting_structure": "a calculated one from the Materials Project"}, "values": {"host_band_gap_eV": 0.52, "stable_charges": [1, 0], "transition_levels": [{"charges": "+1/0", "above_valence_band_eV": 0.52, "below_conduction_band_eV": 0.0, "kind": "shallow donor"}]}, "ground_state": {"method": "r²SCAN+rVV10", "program": "our DFT code", "energy_above_hull_meV_per_atom": 0, "magnetic_order": "none"}, "notes_on_the_results": {"notes": ["Charges from +1 to −1 were calculated, in a supercell of 48 atoms whose images lie 11.0 Å apart. There, at one mean-value k-point, away from Γ, VASP relaxed ten defect structures with PBEsol, and then, with r²SCAN+rVV10, the best at each charge that the defect held. A relaxation stops, often at its first step in the second functional, once it is predicted to gain under 4 meV more in the first or 8 meV in the second, and that gain is counted. One that runs out of steps may have up to 50 meV left. The size correction (after Kumagai and Oba) uses a static permittivity of 15.2 to 15.7 by axis, from our DFT code's perturbation theory with r²SCAN. That functional gives this crystal a direct gap of only 0.18 eV, so the permittivity is a rough one, from a coarse k-mesh that avoids the points of high symmetry.", "VASP then ran HSE06 on two of the defect's structures and on the perfect cell, with the atoms held. Those are the states that were stable in r²SCAN or might become so, and the hybrid hasn't tested any other charge. The valence-band top is the perfect cell's highest level, moved by r²SCAN's step from its k-point to the true top, and the gap of 0.5 eV is HSE06's by our DFT code.", "As the Fermi level rises through the gap, the defect's charge goes from +1 to 0. (+1/0) is shallow: no deeper state of its electron was found, and a hydrogen-like model with a calculated band mass of 0.055 free-electron masses binds it by under 0.01 eV. No negative state was found to be stable in the gap.", "Counting from the valence-band top, the study from r²SCAN+rVV10's energies, in the same gap, has (+1/0) shallow, under 0.01 eV from the conduction-band bottom by a hydrogen-like model.", "At a charge of +1, it has 4 As at 2.45 Å, where Ge had 4 As at 2.44 Å.", "With so narrow a gap in r²SCAN the bands are far from parabolic, so the band mass is rough, and so is a shallow level's depth. Only the nearest neighbours are listed, so longer bonds may be left out.", "The remaining notes are on the crystal's structure and ground state.", "In r²SCAN+rVV10, a gap as narrow as this crystal's is often half the real one, or less."]}, "run_times": {"this_property": ["Our DFT code, r²SCAN single point, 2 runs (8 atoms): 5 s (75 k-points) and 8 s (200 k-points) on 4 vCPUs (AMD EPYC).", "Our DFT code, r²SCAN single point with band energies, 4 runs (8 atoms): from 6 s (147 k-points, bands at 3 k-points) to 13 s (5×5×5 k-mesh, bands at 4 k-points) on 4 vCPUs (AMD EPYC), summing to 39 s.", "Our DFT code, HSE06 single point (8 atoms, 75 k-points): 23 s on 16 vCPUs (AMD EPYC).", "Our DFT code, HSE06 single point with band energies (8 atoms, 75 k-points, bands at 3 k-points): 57 s on 16 vCPUs (AMD EPYC).", "Our DFT code, r²SCAN DFPT permittivity and Born charges with their ground state (8 atoms, 75 k-points): 13 min on 4 vCPUs (AMD EPYC).", "Our DFT code, r²SCAN DFPT Γ-point phonons with their ground state (8 atoms, 75 k-points): 9.9 min on 16 vCPUs (AMD EPYC).", "pydefect, finite-size charge corrections, 10 runs: 2 s each on 4 vCPUs, summing to 20 s.", "Its runs, timed or not, include those on the perfect crystal, and the semilocal search for the defect's structures."]}}